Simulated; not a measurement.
{"reaction": "Ga(nBu)Cl2 → GaCl2 + nBu", "what": "Loss of nBu from butyldichlorogallium as a radical, in the gas", "ligands": {"nBu": "butyl"}, "about": "Each species is calculated as one uncharged molecule in vacuum, in its lowest form found, whatever its form in a real solid, liquid or vapour. Molecules are chosen to fill series, and some have never been made.", "series": ["Loss of nBu from M(nBu)Cl2 as a radical, in the gas", "Loss of X from GaCl2X as a radical, in the gas"], "method": {"program": "The DFT code, in Gaussian basis sets, with all electrons and scalar relativity (X2C).", "structures": "Shapes, conformers and spins were searched with the learned potential OrbMol-v2. The lowest few of each spin were then relaxed in PBE0-D3(BJ), which also gave the harmonic vibrations. That used x2c-TZVPPall on C and H, and the energies' basis on other atoms.", "energies": "Single points on those structures, each with a search for lower electronic states, in x2c-TZVPPall (quadruple zeta from K on) with added diffuse functions, and with no counterpoise correction. Open shells are unrestricted, and so is a singlet where that lowers it. Each species has the spin that is lowest in ωB97M-V, which is the main method. ωB97M(2) is a double hybrid.", "CCSD(T)": "On restricted Hartree–Fock orbitals, in x2c-TZVPPall, plus MP2's change on going to x2c-QZVPPall with added diffuse functions. Hf to Hg instead have cc-pwCVTZ-PP and cc-pwCVQZ-PP, with core potentials. The valence is correlated, with any shells just under it, and the rest is frozen. It isn't extrapolated to a complete basis.", "thermal_terms": "An ideal gas at 1 bar, of rigid rotors with PBE0-D3(BJ)'s unscaled harmonic vibrations. The entropy of modes under about 100 cm⁻¹ is damped by Grimme's formula. Only one conformer counts, so entropies and free energies of floppy molecules are rough. All the methods share these terms, and the spin–orbit shift.", "charges_and_bond_orders": "Intrinsic charges and spin populations come from the DFT code's own form of intrinsic atomic orbitals, and bond orders are Wiberg–Mayer indices in similar orbitals.", "spin_orbit_coupling": "Only degenerate radicals' first-order lowering is counted, from their PBE0 orbitals, or for a free atom from the DFT code's built-in PBE atom."}, "check_against_measurements": "This reaction counts as unchecked, as the check had too few cases like it. On 36 measured main-group bond enthalpies (nearly all to H, halogens or alkyls, and none of them to Ga or In), ωB97M-V is off by a mean of 10 kJ/mol (3.1%), and passes the marks that were set beforehand.", "check_of_the_search": "Of 139 random reactions that were searched again, with 2.5 times the effort and other random starts, 0 of 263 species and 2 of 32 saddles came out over 4 kJ/mol lower. The largest fall in a barrier was 41 kJ/mol (13%). The reaction enthalpies moved by a mean of 0.1 kJ/mol (0.04%). That leaves out 1 whose repeat hadn't ended.", "products_less_reactants": {"enthalpy_at_298_K_kJ_per_mol": {"ωB97M-V": 304.1, "PBE0-D3(BJ)": 292.9, "r²SCAN-D4": 278.7, "ωB97M(2)": 310.7, "CCSD(T)": 312.0}, "agreement": "The 5 values agree on its sign. They span 33 kJ/mol, or 11% of ωB97M-V's.", "its_parts_kJ_per_mol": {"ωB97M-V electronic energy": 317.3, "spin–orbit shift": 0.0, "PBE0-D3(BJ) zero-point energy": -16.2, "heating to 298 K": 3.0}, "PBE0-D3(BJ)_entropy_at_298_K_J_per_mol_K": 196, "ωB97M-V_Gibbs_energy_at_1_bar_kJ_per_mol": {"298 K": 246, "500 K": 204, "700 K": 163}, "D3(BJ)_dispersion's_part_of_PBE0's_value_kJ_per_mol": 15.0}, "the_broken_bond_in_PBE0-D3(BJ)": {"ligand": "nBu", "distances_Å": {"Ga–C": 1.943}, "bond_order": 0.87, "relaxed_force_constant_N_per_m": 240, "ligand's_intrinsic_charge_e": -0.16, "ligand's_Bader_charge_e": -0.27, "electronic_energy_to_part_the_unrelaxed_fragments_kJ_per_mol": 340, "their_relaxation_afterwards_kJ_per_mol": {"the rest": -2, "the ligand": -33}}, "ceilings_on_the_rate": {"method": "A rough ceiling, as no path was searched: the equilibrium constant, times the rate at which the two products would rejoin if every collision of hard spheres 5 Å across did so, and at most kT/h. A barrier to rejoining, a change of spin or the need to line up makes the real rate lower, perhaps by powers of ten. It's the forward rate alone, in the high-pressure limit, so a small molecule at a reactor's pressure can be far slower, and a surface far faster. The rates aren't checked against measurements, and an error of 10 kJ/mol changes one 8-fold at 300 °C. The methods share their entropies, whose error can be tenfold too, and isn't in the spread.", "200 °C": {"log10_of_the_rate_per_s": {"ωB97M-V": -13.4, "PBE0-D3(BJ)": -12.1, "r²SCAN-D4": -10.6, "ωB97M(2)": -14.1, "CCSD(T)": -14.2}, "spread_across_methods_in_powers_of_ten": 3.7, "in_ωB97M-V": {"set_by": "the products' parting", "ΔH_kJ_per_mol": 304, "log10_of_the_prefactor_of_exp(−ΔH/RT)_per_s": 20.1}}, "300 °C": {"log10_of_the_rate_per_s": {"ωB97M-V": -7.5, "PBE0-D3(BJ)": -6.5, "r²SCAN-D4": -5.2, "ωB97M(2)": -8.1, "CCSD(T)": -8.2}, "spread_across_methods_in_powers_of_ten": 3.0, "in_ωB97M-V": {"set_by": "the products' parting", "ΔH_kJ_per_mol": 303, "log10_of_the_prefactor_of_exp(−ΔH/RT)_per_s": 20.1}}, "400 °C": {"log10_of_the_rate_per_s": {"ωB97M-V": -3.4, "PBE0-D3(BJ)": -2.5, "r²SCAN-D4": -1.4, "ωB97M(2)": -3.9, "CCSD(T)": -4.0}, "spread_across_methods_in_powers_of_ten": 2.6, "in_ωB97M-V": {"set_by": "the products' parting", "ΔH_kJ_per_mol": 302, "log10_of_the_prefactor_of_exp(−ΔH/RT)_per_s": 20.0}}}, "species": [{"species": "Ga(nBu)Cl2", "name": "butyldichlorogallium", "formula": "C4H9Cl2Ga", "spin": "singlet", "starts_relaxed": {"by the learned potential": 40, "by DFT, until clearly higher": 3}, "in_PBE0-D3(BJ)": {"bonds_to_the_centre": [{"ligand": "nBu", "count": 1, "distances_Å": {"Ga–C": 1.943}, "bond_order": 0.87, "relaxed_force_constant_N_per_m": 240, "ligand's_intrinsic_charge_e": -0.16}, {"ligand": "Cl", "count": 2, "distances_Å": {"Ga–Cl": 2.137}, "bond_order": 0.96, "relaxed_force_constant_N_per_m": 229, "ligand's_intrinsic_charge_e": -0.32}], "angles_degrees": {"C–Ga–Cl": [122, 125], "Cl–Ga–Cl": [113]}, "centre's_charge_e": {"intrinsic": 0.82, "Bader": 1.47}, "dipole_moment_D": 3.61, "highest_filled_level_eV": -8.27, "orbital_gap_eV": 7.43, "zero_point_energy_kJ_per_mol": 328.0, "entropy_at_298_K_J_per_mol_K": 425, "strongest_harmonic_infrared_bands_[cm⁻¹,km/mol]": [[388, 34], [420, 85], [2999, 44], [3037, 40], [3096, 44]], "atoms_Å": "Ga 0.000 0.000 0.000; C 0.588 2.932 0.300; C 0.313 2.890 1.794; C 0.490 1.514 2.424; C -0.427 0.442 1.843; H 1.556 2.487 0.054; H 0.597 3.957 -0.076; H -0.194 2.429 -0.286; H 0.987 3.589 2.297; H -0.702 3.251 1.988; H 1.534 1.202 2.321; H 0.302 1.595 3.500; H -0.334 -0.490 2.407; H -1.476 0.746 1.882; Cl -1.423 -0.119 -1.590; Cl 1.979 -0.564 -0.589"}}, {"species": "GaCl2", "name": "gallium dichloride", "formula": "Cl2Ga", "spin": "doublet", "⟨S²⟩_in_ωB97M-V": 0.754, "starts_relaxed": {"by the learned potential": 8, "by DFT, until clearly higher": 3}, "in_PBE0-D3(BJ)": {"bonds_to_the_centre": [{"ligand": "Cl", "count": 2, "distances_Å": {"Ga–Cl": 2.154}, "bond_order": 1.04, "relaxed_force_constant_N_per_m": 208, "ligand's_intrinsic_charge_e": -0.29}], "angles_degrees": {"Cl–Ga–Cl": [119]}, "centre's_charge_e": {"intrinsic": 0.58, "Bader": 1.1}, "centre's_intrinsic_spin_population": 0.69, "dipole_moment_D": 1.74, "highest_filled_level_eV": -7.15, "orbital_gap_eV": 2.98, "zero_point_energy_kJ_per_mol": 5.3, "entropy_at_298_K_J_per_mol_K": 302, "strongest_harmonic_infrared_bands_[cm⁻¹,km/mol]": [[113, 4], [363, 22], [412, 102]], "atoms_Å": "Ga 0.000 0.000 0.000; Cl -2.016 -0.518 0.554; Cl 1.107 -1.304 -1.309"}}, {"species": "nBu", "name": "butyl radical", "formula": "C4H9", "smiles": "[CH2]CCC", "spin": "doublet", "⟨S²⟩_in_ωB97M-V": 0.753}], "run_times": ["search over shapes, conformers and spins, with the learned potential OrbMol-v2, 3 runs (3 to 16 atoms): 12 to 111 s each on 4 vCPUs (AMD EPYC).", "PBE0-D3(BJ) relaxations and vibrations, in the DFT code (16 atoms): 239 s on 8 vCPUs (AMD EPYC).", "single points in four functionals, with PBE0's charges and bond orders, in the DFT code (16 atoms): 113 s on 8 vCPUs (AMD EPYC).", "PBE0-D3(BJ) relaxations and vibrations, in the DFT code, 2 runs (3 to 13 atoms): 25 to 71 s each on 4 vCPUs (AMD EPYC).", "single points in four functionals, with PBE0's charges and bond orders, in the DFT code, 2 runs (3 to 13 atoms): 21 to 35 s each on 4 vCPUs (AMD EPYC).", "CCSD(T) in a triple-zeta basis, and MP2 in a quadruple-zeta one, in the DFT code (16 atoms): 267 s on 16 vCPUs (Intel Xeon).", "CCSD(T) in a triple-zeta basis, and MP2 in a quadruple-zeta one, in the DFT code (3 atoms): 15 s on 4 vCPUs (AMD EPYC).", "CCSD(T) in a triple-zeta basis, and MP2 in a quadruple-zeta one, in the DFT code (13 atoms): 103 s on 8 vCPUs (AMD EPYC).", "PBE0-D3(BJ) single points of the two unrelaxed fragments, in the DFT code (3 atoms): 7 s on 4 vCPUs (AMD EPYC)."]}